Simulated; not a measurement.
{"film": "amorphous In–Ga oxide (In:Ga = 1:5)", "defect": "an oxygen vacancy", "method": "Plane-wave PAW DFT in VASP 6.6.1, with the potentials In_d, Ga_d_GW, Zn, O and H, at 450 eV, in a periodic amorphous cell of about 72 metal atoms, made self-consistent at the one k-point (¼, ¼, ¼). Each run begins with a rough one in PBEsol, which in a charged cell gives a BRMIX warning, as it starts from neutral atoms. Every run is a single point at a structure that r²SCAN relaxed in our DFT code, in a cell that a learned potential had quenched. A defect's structure is a minimum from a search about one site. It needn't be the lowest there, nor its charge the stable one. The cell has one defect for about 100 O, and a uniform background cancels any charge. Its O are matched to the perfect film's by the least movement, which also names any vacant site, and a distance from the defect is from the nearest of that site and its H. The O K edge is the absorption of X-rays by one O's 1s electron, in the dipole approximation, as the mean of three polarisations. The cell is made self-consistent, without spin, with a whole 1s electron or half of one taken from that O and from the cell, in the meta-GGA r²SCAN or LAK. With that density held, the empty levels are found at four special k-points. A line's energy is its level, plus the cost in total energy of the whole hole in the same functional, plus one constant for each method, which puts crystalline ZnO's highest peak at 537.6 eV, the median of seven published spectra, which span 1.1 eV. Lines are Gaussians, 1 eV wide at half height, and there are no vibrations or excitations of a second electron. Everything is for 528 to 548 eV. The edge is where the cross-section first reaches 0.25 Mb, the mean energy is weighted by it, and a peak is a maximum that stands out by 3% of the highest. An initial-state shift is the depth of r²SCAN's 1s level with no hole, less the mean in the perfect cell. For that, the levels of the half of the atoms that lie furthest from the defect are aligned with the perfect cell's. The O is the hydroxyl's, or at a vacancy the one within 4 Å whose level the vacancy changes most, up or down. It's compared with the O at the same site of the perfect film. A film's spectrum would be the mean over all its O. In, Ga and Zn count as bonded to O within 2.65, 2.35 and 2.5 Å, and to H within 2.45, 2.2 and 2.25, and H to O within 1.3.", "film's_making": "The film is modelled by 8 cubic, periodic and stoichiometric cells of 180 atoms, with no surface and no hydrogen of their own. A learned potential cooled each from a melt, at 10 K/ps from 1,900 to 700 K, at no pressure. r²SCAN relaxed the cells to zero pressure, though a cube keeps a shear stress of about 1 GPa, and aged them: it put a vacancy (neutral, and +2) or a proton at each O, or a hydride beside each metal atom, relaxed, undid that and relaxed again, and kept any form that was over 0.04 eV lower with no O–O or metal–metal bond. A wider search can still find lower ones. A sputtered or ALD film isn't made so, and its structure may differ.", "known_errors": "At three sites in r²SCAN with a whole hole, a 3×3×3 mesh in place of the four k-points changed the cross-section by 1% on average, and moved the edge and peaks by at most 0.1 eV, though a faint peak can come or go. No larger cell was tried, and no second code has repeated a spectrum.", "lab_check": "Six measured peaks of crystalline β-Ga₂O₃, In₂O₃ and Mg(OH)₂ were compared with our nearest ones. On the scale that we had fixed beforehand, from the highest peaks of ZnO and MgO, r²SCAN's with a whole hole were 1.0 eV off on average, or 30% of the peaks' spacing, which misses our bar of 15%. That matched different peaks of MgO, so after seeing the spectra we set the scale here on ZnO alone. On it the miss is 0.5 eV (15%) with a whole hole in either functional, which is no fresh test. Half a hole does as well on the oxides, but gives no separate first peak in the hydroxide. The heights weren't checked, and we found no measured spectrum of a film like these or of a defect.", "series": "O K edges: oxygen vacancies in amorphous In–Ga oxide (In:Ga = 1:5)", "cell": {"name": "cell 6, site 141", "atoms_with_no_defect": "In12 Ga60 O108", "side_Å": 13.13, "film's_density_g/cm³": 5.5}, "charge": "0", "metals_about_the_vacant_site_in_the_perfect_film": "InGa2", "atoms_within_4_Å_of_the_defect_or_described_below,_by_their_numbers_in_this_cell,_xyz_in_Å": "the vacant site: 0.00 0.00 0.00; Ga 14: 0.95 1.07 0.05; In 2: -1.58 -0.14 0.59; O 126: 2.01 -0.16 1.27; Ga 20: 1.63 -1.91 0.74; O 152: 2.03 0.96 -1.61; O 167: -0.56 2.51 1.04; O 156: 1.46 -2.10 -1.09; O 102: -2.49 -0.39 -1.39; O 79: -1.08 2.14 -1.73; O 132: -1.42 0.34 2.66; O 80: 0.34 -2.96 1.44; O 96: 2.02 2.60 0.52; Ga 32: -0.59 1.97 2.80; O 118: -1.26 -3.12 -1.00; Ga 49: -2.18 0.99 -2.57; O 128: -2.46 -2.16 1.34; In 4: 2.79 -0.95 -2.18; Ga 19: 0.40 -3.44 -1.74; Ga 52: -2.68 -2.17 -1.79; Ga 12: -1.36 -3.58 0.82; O 112: -3.77 0.22 1.15", "about_this_form": ["The film doesn't go back once this defect is undone, so its changes include a lasting rearrangement."], "O": "atom 126", "is": "the most changed O within 4 Å", "neighbours_(and_how_many_O_each_metal_has)": "Ga at 1.87 Å (4 O), Ga at 1.90 Å (4 O), Ga at 2.03 Å (4 O)", "from_the_defect_Å": 2.38, "in_the_perfect_film": "Ga at 1.78 Å (4 O), Ga at 1.79 Å (4 O)", "moved_from_there_Å": 0.38, "initial-state_shift_in_r²SCAN_eV": 0.14, "of_which_the_change_from_the_perfect_film_eV": 1.16, "absorption_in_the_perfect_film": {"cross-section_in_Mb_at_every_0.5_eV_from_528_eV": {"r²SCAN, whole hole": "0.00 0.00 0.00 0.00 0.01 0.06 0.14 0.22 0.38 0.58 0.77 0.87 0.85 0.86 0.89 0.79 0.68 0.67 0.73 0.81 0.83 0.81 0.67 0.51 0.38 0.31 0.32 0.38 0.39 0.41 0.44 0.45 0.46 0.43 0.36 0.31 0.28 0.29 0.31 0.34 0.40", "r²SCAN, half a hole": "0.00 0.00 0.00 0.01 0.03 0.07 0.12 0.19 0.27 0.37 0.57 0.76 0.84 0.94 0.99 0.92 0.83 0.79 0.87 0.93 0.98 1.08 0.96 0.72 0.52 0.47 0.48 0.45 0.44 0.50 0.56 0.58 0.55 0.48 0.42 0.37 0.34 0.35 0.36 0.40 0.45", "LAK, whole hole": "0.00 0.00 0.00 0.00 0.02 0.07 0.14 0.23 0.39 0.58 0.74 0.86 0.88 0.90 0.87 0.74 0.64 0.68 0.75 0.78 0.79 0.76 0.63 0.48 0.37 0.30 0.32 0.38 0.40 0.41 0.42 0.43 0.44 0.40 0.33 0.29 0.27 0.28 0.31 0.35 0.40"}, "peaks_in_eV_(and_Mb)": {"r²SCAN, whole hole": "533.5 (0.87), 534.9 (0.90), 537.9 (0.83), 544.0 (0.46)", "r²SCAN, half a hole": "534.9 (0.99), 538.5 (1.08), 543.5 (0.58)", "LAK, whole hole": "534.6 (0.90), 537.7 (0.79), 543.9 (0.44)"}, "edge_eV": {"r²SCAN, whole hole": 531.62, "r²SCAN, half a hole": 531.9, "LAK, whole hole": 531.58}, "mean_energy_eV": {"r²SCAN, whole hole": 538.35, "r²SCAN, half a hole": 538.79, "LAK, whole hole": 538.28}}, "absorption_with_the_defect": {"cross-section_in_Mb_at_every_0.5_eV_from_528_eV": {"r²SCAN, whole hole": "0.00 0.00 0.00 0.00 0.00 0.00 0.05 0.18 0.37 0.61 0.82 0.94 0.90 0.69 0.68 0.87 0.92 0.77 0.69 0.82 0.87 0.86 0.80 0.63 0.52 0.47 0.43 0.43 0.41 0.37 0.34 0.30 0.33 0.39 0.38 0.37 0.38 0.37 0.34 0.34 0.35", "r²SCAN, half a hole": "0.00 0.00 0.00 0.00 0.00 0.02 0.08 0.20 0.37 0.52 0.64 0.78 0.83 0.81 0.90 0.99 0.99 0.87 0.86 0.94 1.03 1.11 0.98 0.79 0.68 0.63 0.61 0.58 0.52 0.47 0.39 0.40 0.46 0.46 0.44 0.44 0.43 0.41 0.39 0.39 0.40", "LAK, whole hole": "0.00 0.00 0.00 0.00 0.00 0.01 0.08 0.23 0.40 0.61 0.78 0.89 0.84 0.65 0.68 0.85 0.89 0.75 0.69 0.80 0.84 0.84 0.76 0.59 0.49 0.45 0.42 0.42 0.40 0.36 0.33 0.29 0.32 0.37 0.37 0.37 0.37 0.36 0.33 0.33 0.34"}, "peaks_in_eV_(and_Mb)": {"r²SCAN, whole hole": "533.7 (0.95), 535.8 (0.93), 537.9 (0.87), 544.6 (0.39)", "r²SCAN, half a hole": "535.7 (1.01), 538.5 (1.11), 544.2 (0.47)", "LAK, whole hole": "533.6 (0.90), 535.8 (0.90), 538.3 (0.84), 544.6 (0.38)"}, "edge_eV": {"r²SCAN, whole hole": 531.68, "r²SCAN, half a hole": 531.66, "LAK, whole hole": 531.56}, "mean_energy_eV": {"r²SCAN, whole hole": 538.45, "r²SCAN, half a hole": 538.76, "LAK, whole hole": 538.41}}, "change_from_the_perfect_film_eV": {"edge": {"r²SCAN, whole hole": 0.07, "r²SCAN, half a hole": -0.24, "LAK, whole hole": -0.03}, "mean energy": {"r²SCAN, whole hole": 0.1, "r²SCAN, half a hole": -0.02, "LAK, whole hole": 0.13}}, "run_times": ["r²SCAN ground state, with core levels and field gradients, in VASP, 2 runs (179 to 180 atoms): 706 to 748 s each on 16 vCPUs (Intel Xeon).", "r²SCAN single point with a core hole, and its absorption at that density, in VASP, 2 runs (179 to 180 atoms): 2,687 to 2,910 s each on 16 vCPUs (AMD EPYC, Intel Xeon).", "r²SCAN single point with half a core hole, and its absorption at that density, in VASP, 2 runs (179 to 180 atoms): 2,629 to 3,042 s each on 16 vCPUs (AMD EPYC).", "LAK single point with a core hole, and its absorption at that density, in VASP, 2 runs (179 to 180 atoms): 2,722 to 2,757 s each on 16 vCPUs (AMD EPYC, Intel Xeon).", "LAK ground state, with core levels and field gradients, in VASP, 2 runs (179 to 180 atoms): 712 to 857 s each on 16 vCPUs (AMD EPYC, Intel Xeon)."]}